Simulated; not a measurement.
{"formula": "KAg2PS4", "space_group": "I-42m", "property": "Seebeck coefficient against doping and temperature", "of": {"carriers": "electrons"}, "method": {"name": "Boltzmann equation at a constant relaxation time, on r²SCAN's bands with spin–orbit coupling", "program": "The DFT code and BoltzTraP2 26.3.1", "known_error": "In our only tests with gaps over 1 eV in r²SCAN, on three oxides and TiCoSb, whose gaps reach 2.2 eV, it fell short of all 14 measured coefficients, typically by a third."}, "notes": ["BoltzTraP2 interpolated the bands from 113 k-points that symmetry leaves distinct, and misses further points near the edges by about 1 meV.", "Each mass is that of one parabolic band with as many electrons and the same conductivity or Seebeck coefficient.", "The values without an axis are for grains of all orientations side by side.", "While one sign of carrier conducts, the coefficient depends on how the relaxation time changes with energy, and not on its length. The second set of values has scattering in proportion to the density of states, which in doped crystals missed measurements by more, nearly always falling short, and sometimes had the wrong sign.", "Doping only moves the Fermi level in the static crystal's bands, which is crude at 10²¹ per cm³. Phonon drag and polarons are left out, and whether the crystal can be so doped or so heated isn't calculated.", "The remaining notes are on the crystal's structure and ground state.", "r²SCAN puts Cu's and Ag's filled d levels too high, so such a compound's gap is typically 0.6 to 1.1 eV too narrow, and can close."], "caution": "Some of these results are doubtful; see the notes after them.", "structure": {"cell": {"a": 6.632, "c": 8.247}, "sites": [["K", "2a", 0, 0, 0], ["Ag", "4d", 0, 0.5, 0.25], ["P", "2b", 0, 0, 0.5], ["S", "8i", 0.1813, 0.1813, 0.3601]], "relaxed_in": "r²SCAN", "starting_structure": "a measured one from the Crystallography Open Database"}, "values": {"net_doping_per_cm3": [1e+18, 1e+19, 1e+20, 1e+21], "seebeck_coefficient_microvolt_per_K": {"300 K": [-323, -144, -39, null], "600 K": [-414, -223, -80, null], "900 K": [-475, -282, -126, null]}, "seebeck_coefficient_with_scattering_by_density_of_states_microvolt_per_K": {"300 K": [-272, -104, -17, null], "600 K": [-360, -172, -33, null], "900 K": [-412, -219, -54, null]}, "seebeck_coefficient_by_axis_microvolt_per_K": {"a": {"300 K": [-323, -144, -40, null], "600 K": [-415, -224, -79, null], "900 K": [-475, -281, -124, null]}, "c": {"300 K": [-322, -143, -38, null], "600 K": [-413, -222, -80, null], "900 K": [-476, -283, -132, null]}}, "conductivity_over_relaxation_time_1e18_per_ohm_m_s": {"300 K": [0.1, 1.0, 8.5, null], "600 K": [0.097, 0.96, 8.2, null], "900 K": [0.089, 0.87, 7.4, null]}, "conductivity_over_relaxation_time_by_axis_1e18_per_ohm_m_s": {"a": {"300 K": [0.11, 1.1, 9.4, null], "600 K": [0.11, 1.1, 9.1, null], "900 K": [0.098, 0.96, 8.1, null]}, "c": {"300 K": [0.084, 0.82, 6.7, null], "600 K": [0.078, 0.77, 6.4, null], "900 K": [0.071, 0.7, 5.9, null]}}, "undoped_seebeck_coefficient_microvolt_per_K": {"900 K": -413}, "undoped_seebeck_coefficient_with_scattering_by_density_of_states_microvolt_per_K": {"900 K": -812}, "undoped_seebeck_coefficient_by_axis_microvolt_per_K": {"a": {"900 K": -446}, "c": {"900 K": -330}}, "undoped_conductivity_over_relaxation_time_1e18_per_ohm_m_s": {"900 K": 0.00017}, "undoped_conductivity_over_relaxation_time_by_axis_1e18_per_ohm_m_s": {"a": {"900 K": 0.00019}, "c": {"900 K": 0.00015}}, "undoped_carriers_of_each_sign_per_cm3": {"900 K": 1400000000000000.0}, "fermi_level_above_the_conduction_band_bottom_eV": {"300 K": [-0.03, 0.05, 0.26, null], "600 K": [-0.12, 0.02, 0.25, null], "900 K": [-0.23, -0.04, 0.22, null]}, "conductivity_mass_in_electron_masses": {"300 K": [0.27, 0.28, 0.33, null], "600 K": [0.29, 0.29, 0.34, null], "900 K": [0.32, 0.32, 0.38, null]}, "seebeck_mass_in_electron_masses": {"300 K": [0.26, 0.27, 0.28, null], "600 K": [0.27, 0.27, 0.3, null], "900 K": [0.29, 0.29, 0.34, null]}, "highest_power_factor_over_relaxation_time_1e10_W_per_m_K2_s": {"300 K": 2.1, "600 K": 9.2, "900 K": 21}, "doping_at_that_power_factor_per_cm3": {"300 K": 1e+19, "600 K": 4e+20, "900 K": 6e+20}, "seebeck_coefficient_at_that_power_factor_microvolt_per_K": {"300 K": -131, "600 K": -63, "900 K": -90}, "with_a_coefficient_of_at_least_100_microvolt_per_K": {"highest_power_factor_over_relaxation_time_1e10_W_per_m_K2_s": {"600 K": 5.7, "900 K": 14}, "doping_at_that_power_factor_per_cm3": {"600 K": 3e+19, "900 K": 2e+20}, "seebeck_coefficient_at_that_power_factor_microvolt_per_K": {"600 K": -135, "900 K": -100}}, "gap_of_these_bands_eV": 1.6}, "ground_state": {"method": "r²SCAN", "program": "dft", "energy_above_hull_meV_per_atom": 0, "magnetic_order": "none"}, "notes_on_the_results": {"notes": ["The bands have a gap of 1.60 eV, against a gap of 1.61 eV without spin–orbit coupling.", "Within 0.3 eV of their bottom, the conduction bands have minima at Γ (one valley).", "The undoped values hang on the gap, and the coefficient above all on the assumption that electrons and holes have the same relaxation time. At 900 K they hold only for a perfect crystal, since a real one's defects can outnumber so few carriers. At 900 K the coefficient can be tens of μV/K off, since the sums count no state over 18 kT from the Fermi level. At 300 and 600 K the gap is too wide for the sums to give them.", "A null Seebeck coefficient at one doping is where the Fermi level would lie over 0.5 eV beyond the gap, which wasn't calculated.", "The highest power factor is sought among the dopings of 10¹⁷ to 10²¹ per cm³ that give the coefficient the carriers' own sign, and leave the Fermi level within 0.5 eV of the gap. At 600 and 900 K it is still rising at one of those limits. At 600 and 900 K its coefficient is under 100 μV/K in size, so the carriers' own conduction of heat would leave a poor thermoelectric."]}, "run_times": {"this_property": ["r²SCAN+SOC single point with band energies, 3 runs (8 atoms, 75 k-points): from 8 s (bands at 27 k-points) to 27 s (bands at 83 k-points) on 16 vCPUs (Intel Xeon), summing to 56 s.", "BoltzTraP2, band interpolation and Boltzmann transport (8 atoms, 10 bands, 113 irreducible k-points): 4 s on 4 vCPUs (AMD EPYC).", "BoltzTraP2, band interpolation and search for valleys (8 atoms, 10 bands, 113 irreducible k-points): 2 s on 4 vCPUs (AMD EPYC).", "Together these used 15 vCPU-minutes."]}}